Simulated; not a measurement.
{"series": "Exchange of hydroxide, oxide or water for Cl⁻, and a proton, to give Hf(IV) with 3 × chloride, at a net charge of q", "what_changes": "the net charge q, by protons", "about": "These values are gathered from the members' own records, and the series may have further members that aren't given here. A pair of members is compared in the methods that have both. The methods disagree on it if two put it in opposite orders, each by more than any stated margin, and it's otherwise too close to tell if one is within that margin. Signs are counted likewise. A percentage is null where the mean size is within the margin. Agreement between methods doesn't show that they're right.", "quantities": [{"quantity": "log₁₀ K of exchange, with 12 outer waters", "methods_and_checks": ["Single points in def2-TZVPD and SMD water, with any CCSD(T) in a local approximation (DLPNO) and near its basis limit, on B3LYP-D4's structures and vibrations of the lowest forms that a learned potential proposed, at 25 °C. Any CCSD(T) has ωB97M-V's outer waters. All methods share their arrangements, which scatter by about 6 kJ/mol a solute, so small differences between members may be chance. We found too few measured constants of this sort to check it. As a rough guide, this is the check of our binding constants. Against 553 binding constants that were measured, or follow from measured constants, ωB97M-V's values with 12 outer waters were 2.5 powers of ten off on average (50% of their mean size), with a mean error of +1.8."], "members": [{"member": "q = 0", "note": "[HfCl₂(OH)₂(H₂O)₂] + Cl⁻ + H⁺ ⇌ [HfCl₃(OH)(H₂O)₂] + H₂O.", "ωB97M-V": -0.4, "PBE0-D3(BJ)": -0.9, "r²SCAN-D4": -1.2, "CCSD(T)": 1.3}, {"member": "q = −2", "note": "[HfCl₂(OH)₄]²⁻ + Cl⁻ + H⁺ ⇌ [HfCl₃(OH)₃]²⁻ + H₂O.", "ωB97M-V": 2.6, "PBE0-D3(BJ)": 1.8, "r²SCAN-D4": 1.5, "CCSD(T)": 4.0}], "agreement": {"margin": 0.5, "all methods": {"on_each_member's_sign": {"agree": 1, "disagree": 1}, "on_each_pair's_order": {"agree": 1, "disagree": 0}}, "PBE0-D3(BJ) against ωB97M-V": {"on_each_member's_sign": {"agree": 1, "disagree": 0, "too_close_to_tell": 1}, "on_each_pair's_order": {"agree": 1, "disagree": 0}, "mean_difference": -0.65, "mean_absolute_difference_as_percent_of_the_mean_size": 43.3, "mean_absolute_difference_in_changes_between_members_as_percent_of_their_mean_size": 10.0}, "r²SCAN-D4 against ωB97M-V": {"on_each_member's_sign": {"agree": 1, "disagree": 0, "too_close_to_tell": 1}, "on_each_pair's_order": {"agree": 1, "disagree": 0}, "mean_difference": -0.95, "mean_absolute_difference_as_percent_of_the_mean_size": 63.3, "mean_absolute_difference_in_changes_between_members_as_percent_of_their_mean_size": 10.0}, "CCSD(T) against ωB97M-V": {"on_each_member's_sign": {"agree": 1, "disagree": 0, "too_close_to_tell": 1}, "on_each_pair's_order": {"agree": 1, "disagree": 0}, "mean_difference": 1.55, "mean_absolute_difference_as_percent_of_the_mean_size": 103.3, "mean_absolute_difference_in_changes_between_members_as_percent_of_their_mean_size": 10.0}}}, {"quantity": "log₁₀ K of exchange, with no outer waters", "methods_and_checks": ["Single points in def2-TZVPD and SMD water, with any CCSD(T) in a local approximation (DLPNO) and near its basis limit, on B3LYP-D4's structures and vibrations of the lowest forms that a learned potential proposed, at 25 °C. Each species' form was chosen by ωB97M-V, allowing for outer waters, and so needn't be its lowest without them, or in another method. We found too few measured constants of this sort to check it. As a rough guide, this is the check of our binding constants. Against 553 binding constants that were measured, or follow from measured constants, ωB97M-V's values with no outer waters were 9.3 powers of ten off on average (185% of their mean size), with a mean error of +9.3."], "members": [{"member": "q = 0", "note": "[HfCl₂(OH)₂(H₂O)₂] + Cl⁻ + H⁺ ⇌ [HfCl₃(OH)(H₂O)₂] + H₂O.", "ωB97M-V": 3.9, "PBE0-D3(BJ)": 7.2, "r²SCAN-D4": 5.7, "LC-ωPBE-D3(BJ)": 7.4, "CCSD(T)": 7.1}, {"member": "q = −2", "note": "[HfCl₂(OH)₄]²⁻ + Cl⁻ + H⁺ ⇌ [HfCl₃(OH)₃]²⁻ + H₂O.", "ωB97M-V": 9.4, "PBE0-D3(BJ)": 12.8, "r²SCAN-D4": 11.3, "LC-ωPBE-D3(BJ)": 12.9, "CCSD(T)": 12.5}], "agreement": {"margin": 0.5, "all methods": {"on_each_member's_sign": {"agree": 2, "disagree": 0}, "on_each_pair's_order": {"agree": 1, "disagree": 0}}, "PBE0-D3(BJ) against ωB97M-V": {"on_each_member's_sign": {"agree": 2, "disagree": 0}, "on_each_pair's_order": {"agree": 1, "disagree": 0}, "mean_difference": 3.35, "mean_absolute_difference_as_percent_of_the_mean_size": 50.4, "mean_absolute_difference_in_changes_between_members_as_percent_of_their_mean_size": 1.8}, "r²SCAN-D4 against ωB97M-V": {"on_each_member's_sign": {"agree": 2, "disagree": 0}, "on_each_pair's_order": {"agree": 1, "disagree": 0}, "mean_difference": 1.85, "mean_absolute_difference_as_percent_of_the_mean_size": 27.8, "mean_absolute_difference_in_changes_between_members_as_percent_of_their_mean_size": 1.8}, "LC-ωPBE-D3(BJ) against ωB97M-V": {"on_each_member's_sign": {"agree": 2, "disagree": 0}, "on_each_pair's_order": {"agree": 1, "disagree": 0}, "mean_difference": 3.5, "mean_absolute_difference_as_percent_of_the_mean_size": 52.6, "mean_absolute_difference_in_changes_between_members_as_percent_of_their_mean_size": 0.0}, "CCSD(T) against ωB97M-V": {"on_each_member's_sign": {"agree": 2, "disagree": 0}, "on_each_pair's_order": {"agree": 1, "disagree": 0}, "mean_difference": 3.15, "mean_absolute_difference_as_percent_of_the_mean_size": 47.4, "mean_absolute_difference_in_changes_between_members_as_percent_of_their_mean_size": 1.8}}}, {"quantity": "the product's shortest bond from the centre to that ligand, in Å", "methods_and_checks": ["B3LYP-D4 in C-PCM water, with no outer waters. Each species' form was chosen by ωB97M-V, allowing for outer waters, and so needn't be its lowest without them, or in another method."], "members": [{"member": "q = 0", "note": "In [HfCl₃(OH)(H₂O)₂].", "B3LYP-D4": 2.444}, {"member": "q = −2", "note": "In [HfCl₃(OH)₃]²⁻.", "B3LYP-D4": 2.604}]}]}